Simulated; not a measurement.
{"formula": "Ba3YSb3", "space_group": "C2/c", "property": "electronic permittivity and Born charges", "method": {"name": "HSE06 perturbation theory, with the ions held, on the structure from r²SCAN+rVV10", "program": "dft", "known_error": "In our tests of HSE06 on 19 crystals without moments, the electronic permittivity was typically 2% from the measured one, and at worst 35% too low."}, "notes": ["The structure's stability wasn't tested in HSE06.", "The values leave out spin–orbit coupling.", "The remaining notes are on the crystal's structure and ground state.", "Without spin–orbit coupling, a narrow gap in r²SCAN+rVV10 of a compound of Sb, Te, Hg or Tl can be too wide as well as too narrow."], "caution": "Some of these results are doubtful; see the notes after them.", "values": {"electronic_permittivity": null, "refractive_index": null, "principal_refractive_indices": null, "birefringence": null, "reflectance_below_the_gap": null, "electronic_polarisability_Å3_per_formula_unit": null, "electronic_permittivity_tensor": null, "born_charges_e": null}, "structure": {"cell": {"a": 10.601, "b": 13.646, "c": 8.612, "beta": 119.89}, "sites": [["Ba", "4a", 0, 0, 0], ["Ba", "8f", 0.1668, 0.2925, 0.1966], ["Y", "4e", 0, 0.5591, 0.25], ["Sb", "4e", 0, 0.7873, 0.25], ["Sb", "8f", 0.2017, 0.4312, 0.5707]], "relaxed_in": "r²SCAN+rVV10", "starting_structure": "a guess, made by putting other elements into another crystal's structure, and relaxing or resizing it with learned potentials"}, "ground_state": {"method": "r²SCAN+rVV10", "program": "dft", "energy_above_hull_meV_per_atom": 0, "magnetic_order": "none"}, "notes_on_the_results": {"notes": ["Those differ slightly, which adds to the error of any difference between the runs, and can by itself fail a check.", "The numbers that follow are only as calculated, and are too unsure to count as results. The response to a field didn't converge with the k-points of our usual mesh, and no finer one was run.", "Electronic permittivity ε∞, with the ions held: 8.99 along b, and from 9.20 to 9.97 in the plane of a and c, with a mean of 9.39. Well below the gap and above the vibrations, the mean gives a refractive index of 3.064, and the birefringence is 0.159.", "Born charges in e, as means over directions: Ba1 +2.71 (principal values +1.70, +2.99 and +3.44), Ba2 +2.41 (principal values +1.88, +2.24 and +3.09), Y +3.14 (principal values +2.38, +3.01 and +4.02), Sb1 −3.47 (principal values −3.97, −3.31 and −3.14), Sb2 −3.59 (principal values −4.06, −3.81 and −2.89).", "Where the gap without exact exchange is narrow or closed, as it is here, HSE06's electronic permittivity can be far off."]}, "run_times": {"this_property": ["HSE06 single point (14 atoms, 16 k-points): 16 s on 16 vCPUs (AMD EPYC).", "HSE06 DFPT permittivity and Born charges with their ground state (14 atoms, 16 k-points): 17 min on 32 vCPUs (Intel Xeon).", "r²SCAN DFPT permittivity and Born charges with their ground state (14 atoms, 16 k-points): 59 s on 16 vCPUs (AMD EPYC).", "r²SCAN DFPT permittivity and Born charges with their ground state (14 atoms, 80 k-points, further k-points of its own for the field's response): 3.6 min on 16 vCPUs (Intel Xeon).", "Together these used 11 vCPU-hours."]}}